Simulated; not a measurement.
{"formula": "CsPuSe2", "space_group": "R-3m", "property": "effective masses", "method": {"name": "r²SCAN+rVV10 without spin–orbit coupling or phonons, as the bare bands' conductivity masses, averaged over each edge's carriers at 300 K", "program": "The DFT code and BoltzTraP2 26.3.1", "known_error": "We have no test on magnets or on bands as narrow as its electrons', whose masses depend strongly on the functional, and whose real carriers often hop as small polarons."}, "notes": ["A carrier's mass is the harmonic mean over directions.", "The distance to the next band is the least at one k-point, among the states within 0.1 eV of the edge.", "The masses are averaged over magnetic domains.", "A density-of-states mass is that of one band with both spins which would hold as many carriers.", "The moments are held in their order, which a real crystal may have lost at 300 K. Another order, even of nearly the same energy, can halve or double a heavy mass.", "Values are capped at 50 mₑ. A heavier mass is only rough, and the interpolation's noise can make it far too light.", "In reality an actinide's 5f bands are much changed by spin–orbit coupling and by correlation, which are left out, so the figures for any edge that is made of them are only a rough guide.", "Coordinates of k are in the reciprocal axes of the conventional cell.", "The remaining notes are on the crystal's structure and ground state.", "A partly filled 5f shell has several states in r²SCAN, and a calculation can end in one that is up to 0.1 eV per atom above the lowest, with another gap and another ranking of the magnetic orders.", "r²SCAN puts the filled 5f levels of plutonium too high and the empty ones too low, so the real gap may be much wider than r²SCAN's.", "r²SCAN+rVV10 can choose the wrong magnetic order, or give one to a crystal that really has none."], "caution": "Some of these results are doubtful; see the notes after them.", "structure": {"cell": {"a": 4.341, "c": 24.81}, "sites": [["Cs", "3a", 0, 0, 0], ["Pu", "3b", 0, 0, 0.5], ["Se", "6c", 0, 0, 0.2293]], "relaxed_in": "r²SCAN+rVV10", "starting_structure": "a calculated one from the Alexandria database"}, "values": {"electron_mass_mₑ": 9.8, "electron_masses_by_direction_mₑ": {"in the ab plane": 6.9, "along c": "over 50"}, "electron_density_of_states_mass_mₑ": 13, "effective_density_of_conduction_states_at_300_K_per_cm3": 1.1e+21, "conduction_bottom_at": "near k = (0.27, 0.24, 1.32)", "distance_to_the_next_conduction_band_of_its_spin_eV": 0.03, "distance_to_the_conduction_bottom_of_the_other_spin_eV": 0.83, "hole_mass_mₑ": 0.54, "hole_masses_by_direction_mₑ": {"in the ab plane": 0.38, "along c": 4.8}, "hole_density_of_states_mass_mₑ": 0.5, "effective_density_of_valence_states_at_300_K_per_cm3": 8.8e+18, "valence_top_at": "Γ", "distance_to_the_next_valence_band_of_its_spin_eV": 0.52, "distance_to_the_valence_top_of_the_other_spin_eV": 1.63}, "ground_state": {"method": "r²SCAN+rVV10", "program": "dft", "energy_above_hull_meV_per_atom": 0, "magnetic_order": "ferromagnetic", "kind_of_order_is_decided_in_this_method": false}, "notes_on_the_results": {"notes": ["Electrons, whose edge lies at a point near k = (0.27, 0.24, 1.32): 6.88 mₑ in the ab plane and 68 along c, with a harmonic mean of 9.83. Their density-of-states mass, that of one band with both spins which would hold as many carriers as all their valleys do, is 12.7 mₑ. At the edge's own wavevector, the next band of its spin lies 0.14 eV higher. Among the states within 0.1 eV of the edge, that vertical distance falls to about 0.03 eV. The other spin's edge lies about 0.83 eV higher.", "HSE06 puts the conduction bottom at zone-boundary point k = (0, 0.5, 1), so the electrons' masses may differ from these.", "The gap of these bands, 0.33 eV, is well under HSE06's, 1.56, so their edges may be other states than the real ones, or have other shapes.", "The remaining notes are on the crystal's structure and ground state.", "The ground state's moments on plutonium are the spins alone, without the orbital moments that spin–orbit coupling brings. The real moments on plutonium, and their order, may be quite different, or they may vanish.", "The magnetic order is undecided, since the lowest states are too close to rank with confidence.", "A distortion to a lower symmetry strains the crystal by up to 0.9%, which is averaged out in the structure that is given."]}, "run_times": {"this_property": ["r²SCAN+rVV10 single point with band energies, 5 runs (4 atoms, 288 k-points, spin-polarised): from 23 s to 77 s (both of those: bands at 320 k-points) on 16 vCPUs, summing to 3.0 min.", "r²SCAN+rVV10 single point with band energies (4 atoms, 288 k-points, bands at 1 k-point, spin-polarised): 38 s on 4 vCPUs (AMD EPYC).", "BoltzTraP2, band interpolation and Boltzmann transport (4 atoms, 5 bands, 636 irreducible k-points): 11 s on 4 vCPUs (AMD EPYC).", "Together these used 52 vCPU-minutes."]}}